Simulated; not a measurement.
{"formula": "C12H12N2S2", "space_group": "P2_1/c", "property": "electric field gradients and quadrupole couplings", "method": {"name": "r²SCAN+rVV10", "program": "dft", "known_error": "In our tests on 74 crystals, 83 quadrupole couplings of various elements lay typically 10% from the measured ones, and within 25% four times in five, though small ones can be far off."}, "notes": ["The gradients are for atoms at rest. Vzz is the tensor's principal value of largest size. A coupling is the size of eQVzz/h, for the isotope's tabulated quadrupole moment Q (Stone, IAEA, INDC(NDS)-0833, 2021). A site's number counts its element's sites in the structure's order.", "Our tests had no ²H, and no ¹⁴N in a molecule. Where water or a CH₃, NH₃ or NH₄ group turns, a measured coupling is an average, and can be far smaller.", "The remaining notes are on the crystal's structure and ground state.", "In a crystal of molecules, the gap in r²SCAN+rVV10 was typically 35 to 45% narrower than by G₀W₀ in our tests."], "caution": "Some of these results are doubtful; see the notes after them.", "structure": {"cell": {"a": 8.49, "b": 5.282, "c": 13.275, "beta": 112.74}, "sites": [["C", "4e", 0.0215, 0.0965, 0.4667], ["C", "4e", 0.0572, 0.5549, 0.643], ["C", "4e", 0.1001, 0.0381, 0.8477], ["C", "4e", 0.1814, 0.0936, 0.4612], ["C", "4e", 0.2227, 0.2212, 0.9003], ["C", "4e", 0.4364, 0.5307, 0.3173], ["H", "4e", 0.123, 0.6122, 0.2996], ["H", "4e", 0.1555, 0.0835, 0.1852], ["H", "4e", 0.2709, 0.5536, 1.0037], ["H", "4e", 0.3423, 0.5256, 0.2334], ["H", "4e", 0.4231, 0.7041, 0.358], ["H", "4e", 0.4355, 0.0228, 0.183], ["N", "4e", 0.0993, 0.7315, 0.5864], ["S", "4e", 0.4237, 0.2426, 0.8942]], "relaxed_in": "r²SCAN+rVV10", "starting_structure": "a measured one from the Crystallography Open Database"}, "values": {"sites": {"C1": {"Vzz_1e21_V_per_m2": 2.64, "asymmetry": 0.47}, "C2": {"Vzz_1e21_V_per_m2": 3.0, "asymmetry": 0.47}, "C3": {"Vzz_1e21_V_per_m2": 2.24, "asymmetry": 0.22}, "C4": {"Vzz_1e21_V_per_m2": 2.58, "asymmetry": 0.29}, "C5": {"Vzz_1e21_V_per_m2": -2.89, "asymmetry": 0.8}, "C6": {"Vzz_1e21_V_per_m2": 2.75, "asymmetry": 0.06}, "H1": {"Vzz_1e21_V_per_m2": 2.9, "asymmetry": 0.08, "isotope": "2H", "quadrupole_coupling_size_MHz": 0.2, "highest_NQR_line_MHz": 0.154}, "H2": {"Vzz_1e21_V_per_m2": 2.79, "asymmetry": 0.08, "isotope": "2H", "quadrupole_coupling_size_MHz": 0.193, "highest_NQR_line_MHz": 0.148}, "H3": {"Vzz_1e21_V_per_m2": 2.85, "asymmetry": 0.05, "isotope": "2H", "quadrupole_coupling_size_MHz": 0.197, "highest_NQR_line_MHz": 0.15}, "H4": {"Vzz_1e21_V_per_m2": 2.72, "asymmetry": 0.03, "isotope": "2H", "quadrupole_coupling_size_MHz": 0.188, "highest_NQR_line_MHz": 0.142}, "H5": {"Vzz_1e21_V_per_m2": 2.75, "asymmetry": 0.02, "isotope": "2H", "quadrupole_coupling_size_MHz": 0.19, "highest_NQR_line_MHz": 0.143}, "H6": {"Vzz_1e21_V_per_m2": 2.8, "asymmetry": 0.04, "isotope": "2H", "quadrupole_coupling_size_MHz": 0.193, "highest_NQR_line_MHz": 0.147}, "N": {"Vzz_1e21_V_per_m2": -9.16, "asymmetry": 0.16, "Vzz_axis": "along a", "isotope": "14N", "quadrupole_coupling_size_MHz": 4.53, "highest_NQR_line_MHz": 3.58}, "S": {"Vzz_1e21_V_per_m2": -22.0, "asymmetry": 0.84, "isotope": "33S", "quadrupole_coupling_size_MHz": 36.9, "highest_NQR_line_MHz": 20.5}}}, "ground_state": {"method": "r²SCAN+rVV10", "program": "dft", "energy_above_hull_meV_per_atom": 188, "magnetic_order": "none"}, "notes_on_the_results": {"notes": ["By Löwdin's projections, N's p orbital along the axis of Vzz holds 1.61 electrons, and the two across it 1.16 each on average. These counts move charge from anions to cations, so they compare only between sites with like neighbours, and to about 0.03 electron. In our tests such counts followed large changes of a gradient, but not always those of about 10%.", "Where the asymmetry is near 1, Vzz's sign and axis say little."]}, "run_times": {"this_property": ["r²SCAN+rVV10 single point with electric field gradients (56 atoms, 72 k-points): 13 s on 16 vCPUs (AMD EPYC).", "r²SCAN+rVV10 single point (56 atoms, 72 k-points): 33 s on 16 vCPUs (Intel Xeon).", "Together these used 12 vCPU-minutes."]}}